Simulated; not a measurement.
{"formula": "FrHg2F7", "space_group": "Cmmm", "property": "one free layer's structure and bands, and the energy to peel it off the crystal", "method": {"name": "r²SCAN+rVV10", "program": "dft", "known_error": "In our tests its exfoliation energies lay within the wide scatter of measurements for three crystals and 35% under the one measurement for a fourth, and of gapless layers only graphene has been compared, whose work function it put 0.3 eV too low."}, "notes": ["The layer's values leave out spin–orbit coupling.", "The layer was relaxed with about 14 Å of vacuum between its images, keeping its symmetry, and wasn't tested for distortions or unstable vibrations. Its cell is converged to about 0.3% by its stress, with any steps made between relaxations in fixed cells.", "The space group and the ground state are the bulk crystal's, as are the sizes of the errors in the later notes, though their warnings about the method hold for the layer too.", "The remaining notes are on the crystal's structure and ground state.", "Nearly all the compounds of Fr from which the hull is built are copies of like elements' compounds, so a missing competing phase is likelier than usual.", "Without a U, r²SCAN+rVV10 can turn an insulating oxide or halide with moments into a metal.", "r²SCAN+rVV10 can give a metal moments that are too large, or that the real one lacks, and can choose the wrong order."], "caution": "Some of these results are doubtful; see the notes after them.", "values": {"exfoliation_energy_meV_per_Å2": 40.9, "exfoliation_energy_meV_per_atom": 114, "exfoliation_energy_without_relaxing_the_layer_meV_per_Å2": 51.4, "layer_band_gap_eV": 0.0, "layer_states_at_fermi_level_per_eV_per_atom": 0.23, "layer_work_function_eV": 7.47, "layer_magnetic_order": "none", "layer_thickness_between_outermost_nuclei_Å": 4.76, "layer_strain_when_freed_percent": {"least": -1.1, "greatest": -0.5}, "layer_spacing_in_the_crystal_Å": 6.51, "shortest_contact_between_layers_Å": 2.54}, "structure": {"free_layer": {"layer_group_in_its_standard_setting": "pmmm", "cell": {"a": 4.26, "b": 6.442, "gamma": 90.0}, "columns": ["element", "x", "y", "height_Å"], "atoms": [["Fr", 0.0, 0.5, 0.0], ["Hg", 0.5, 0.0, -2.253], ["Hg", 0.5, 0.0, 2.253], ["F", 0.0, 0.0, -2.378], ["F", 0.5, 0.3045, -2.225], ["F", 0.5, 0.6955, -2.225], ["F", 0.5, 0.0, 0.0], ["F", 0.5, 0.3045, 2.225], ["F", 0.5, 0.6956, 2.225], ["F", 0.0, 0.0, 2.378]], "relaxed_in": "r²SCAN+rVV10"}, "bulk_crystal": {"cell": {"a": 6.473, "b": 13.01, "c": 4.306}, "sites": [["Fr", "2a", 0, 0, 0], ["Hg", "4j", 0, 0.3276, 0.5], ["F", "2c", 0.5, 0, 0.5], ["F", "4i", 0, 0.3234, 0], ["F", "8q", 0.188, 0.1558, 0.5]], "relaxed_in": "r²SCAN+rVV10", "starting_structure": "a guess, made by putting other elements into another crystal's structure, with its cell estimated from like compounds, by learned potentials and a fit to DFT's volumes"}}, "ground_state": {"method": "r²SCAN+rVV10", "program": "dft", "energy_above_hull_meV_per_atom": 29, "magnetic_order": "antiferromagnetic", "kind_of_order_is_decided_in_this_method": false}, "notes_on_the_results": {"notes": ["The crystal's moments died in the free layer, and its values are without them. A run can lose moments even where they would lower its energy, so the layer may still be magnetic.", "The shortest contact between the crystal's layers is Hg–F, which may be partly a chemical bond, unlike those in the van der Waals crystals of our tests.", "The longer bonds between the layers would make the crystal count as three-dimensional if all were about 0.1 Å shorter, so calling it layered says little about how firmly the layers hold.", "The remaining notes are on the crystal's structure and ground state.", "The magnetic order is undecided, since the lowest states are too close to rank with confidence."]}, "run_times": {"this_property": ["r²SCAN+rVV10 single point, 8 runs (20 atoms, spin-polarised): from 2.3 min to 5.3 min (both of those: 650 k-points) on 16 vCPUs, summing to 27 min.", "r²SCAN+rVV10 single point (10 atoms, 117 k-points, cell with vacuum): 72 s on 4 vCPUs (Intel Xeon).", "r²SCAN+rVV10 relaxation in a fixed cell, 5 runs (20 atoms, 65 k-points, cell with vacuum): from 57 s (3 steps) to 8.0 min (spin-polarised, 5 steps) on 16 vCPUs, summing to 21 min.", "r²SCAN+rVV10 single point with band energies (10 atoms, 117 k-points, bands at 114 k-points, cell with vacuum): 28 s on 16 vCPUs (AMD EPYC).", "Together these used 13 vCPU-hours."]}}